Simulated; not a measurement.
{"formula": "Ba2NpTaO6", "space_group": "C2/m", "property": "relaxed structure and formation energy", "method": {"name": "r²SCAN", "program": "dft", "known_error": "On compounds of Pa to Cm in our tests, with or without rVV10, it missed over 50 measured formation enthalpies by 0.07 to 0.08 eV per atom and 147 volumes by 2.2% on average."}, "notes": ["The values with spin–orbit coupling rest on a further run, with no atom moved and the spins started along c. All the others leave it out. With Pa to Cm we haven't tested the coupling's effect on the formation energy against measurement, and it can differ much between functionals and between programs.", "The hull is built from a list of measured and predicted phases of these elements, in the same method. Most of those were relaxed by a learned potential and then loosely by DFT, which in a few left the potential's cell as it was.", "In our tests the cohesive energies of 22 transition metals missed by 0.4 eV per atom on average, and a compound carries its elements' errors in proportion.", "In our tests the cohesive energies of Th to Cm missed by up to 1 eV per atom.", "A label such as O1 counts that element's sites, in the structure's order.", "The formation energy is relative to bcc Ba, α-Np, bcc Ta and O₂ molecules.", "Our list of phases has no other structure of this formula, so none was compared.", "A partly filled 5f shell has several states in r²SCAN, and a calculation can end in one that is up to 0.1 eV per atom above the lowest, with another gap and another ranking of the magnetic orders.", "The moments on neptunium are the spins alone, without the orbital moment, which opposes the spin and is usually as large or larger. The real moments on neptunium, and their order, may be quite different, or they may vanish.", "Neptunium has no stable isotope, so this crystal is radioactive.", "Its gap is called direct or indirect in the zone of the magnetic cell, which is twice as large as the crystal's primitive cell and folds its bands. r²SCAN puts the filled 5f levels of neptunium too high and the empty ones too low, so the real gap may be much wider than r²SCAN's, as it was by 1.5 to 2 eV in our tests of three dioxides.", "Its two gaps alone don't show whether spin–orbit coupling has inverted the bands.", "With spin–orbit coupling a gap in r²SCAN is usually too narrow, unless the bands are inverted, so it needn't be nearer the real one than the gap without.", "r²SCAN can choose the wrong magnetic order, or give one to a crystal that really has none."], "values": {"formation_energy_eV_per_atom": -3.306, "energy_above_hull_meV_per_atom": 2, "cohesive_energy_eV_per_atom": 6.65, "band_gap_eV": 0.61, "gap_is_direct": true, "least_direct_gap_eV": 0.61, "density_g_per_cm3": 8.28, "volume_Å3_per_atom": 15.82, "magnetic_order": "antiferromagnetic", "kind_of_order_is_decided_in_this_method": true, "net_moment_μB_per_formula_unit": 0.0, "formation_energy_with_spin_orbit_eV_per_atom": -3.287, "band_gap_with_spin_orbit_eV": 0.37, "dimensions_of_bonding": 3, "is_polar": false, "nearest_neighbours_Å": {"Ta–O": 2.0, "Np–O": 2.33, "Ba–O": 2.75}, "neighbours": {"Ba": "12 O at 2.75 to 3.38 Å [distorted BaO₁₂ cuboctahedron]", "Np": "6 O (4 at 2.33 and 2 at 2.34 Å) [NpO₆ octahedron]", "Ta": "6 O (4 at 2.00 and 2 at 2.01 Å) [TaO₆ octahedron]", "O1": "1 Ta at 2.01 Å, 1 Np at 2.34 Å and 3 Ba (1 at 2.75 and 2 at 3.05 Å)", "O2": "1 Ta at 2.00 Å, 1 Np at 2.33 Å and 4 Ba (2 at 2.79 to 2.83 and 2 at 3.22 to 3.33 Å)"}, "shortest_distances_of_other_pairs_Å": {"Ba–Ta": 3.69, "Ba–Np": 3.7}, "lowest_mixture_of_other_formulas": [{"formula": "BaNpO3", "space_group": "Pnma", "share_of_atoms": 0.5, "formation_energy_eV_per_atom": -3.433, "structure_is_by_analogy": true}, {"formula": "Ba5Ta4O15", "space_group": "P-3m1", "share_of_atoms": 0.48, "formation_energy_eV_per_atom": -3.315, "structure_is_from": "the Materials Project"}, {"formula": "Ta", "space_group": "P-42_1m", "share_of_atoms": 0.02, "formation_energy_eV_per_atom": -0.01, "lies_below_the_elements_reference": true, "structure_is_from": "the Materials Project"}], "energy_above_that_mixture_meV_per_atom": 2}, "structure": {"cell": {"a": 10.465, "b": 6.036, "c": 6.114, "beta": 124.97}, "sites": [["Ba", "4i", 0.2472, 0, 0.7394], ["Np", "2a", 0, 0, 0], ["Ta", "2d", 0, 0.5, 0.5], ["O", "4i", 0.2703, 0, 0.2106], ["O", "8j", 0.0341, 0.266, 0.3058]], "relaxed_in": "r²SCAN", "before_relaxation": {"source": "a calculated one from the Open Quantum Materials Database", "space_group": "P-1", "cell": {"a": 6.058, "b": 6.077, "c": 6.094, "alpha": 60.17, "beta": 60.65, "gamma": 60.18}, "sites": [["Ba", "2i", 0.2466, 0.2492, 0.2561], ["Np", "1a", 0, 0, 0], ["Ta", "1h", 0.5, 0.5, 0.5], ["O", "2i", 0.2264, 0.312, 0.6987], ["O", "2i", 0.2457, 0.7723, 0.6895], ["O", "2i", 0.3357, 0.7327, 0.2058]]}}, "notes_on_the_results": {"notes": ["DFT reaches this structure both by itself and after a learned potential has taken the relaxation's first steps. No distortion of lower symmetry was looked for, except any that an order of spins or orbitals brings, so the crystal may be unstable against one.", "The crystal's relaxation began in space group P-1 with 10 atoms in the primitive cell, and ended within 0.03 Å of the higher symmetry of space group C2/m.", "Through its 12 O, Ba shares faces with 6 Ba, 4 Np and 4 Ta, and corners with 12 Ba. Through its 6 O, Np shares faces with 8 Ba, and corners with 6 Ta. Through its 6 O, Ta shares faces with 8 Ba, and corners with 6 Np."]}, "run_times": {"relaxation_and_ground_state": ["The learned potential PET-OMat, first guess at the structure, which DFT may not use (10 atoms): 6 s on 4 vCPUs (AMD EPYC).", "r²SCAN single point, 3 runs (10 atoms, 4×4×4 k-mesh, spin-polarised): from 52 s (light settings) to 2.2 min on 4 vCPUs (Intel Xeon), summing to 4.5 min.", "r²SCAN single point, 7 runs (spin-polarised): from 18 s to 53 s (both of those: 20 atoms, 32 k-points, light settings) on 16 vCPUs, summing to 3.6 min.", "r²SCAN relaxation, 5 runs (spin-polarised): from 51 s (10 atoms, 4×4×4 k-mesh, 5 steps) to 11 min (10 atoms, 6×6×6 k-mesh, 13 steps) on 16 vCPUs, summing to 26 min.", "r²SCAN single point with band energies, 3 runs (20 atoms, spin-polarised): from 27 s (32 k-points, bands at 14 k-points) to 3.0 min (108 k-points, bands at 260 k-points) on 16 vCPUs, summing to 4.9 min.", "r²SCAN+SOC single point with band energies, 2 runs (20 atoms, 32 k-points): 15 min (bands at 14 k-points) and 19 min (with a search for the band edges over many further k-points) on 16 vCPUs.", "Together these used 19 vCPU-hours."]}}